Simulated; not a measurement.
{"formula": "BiSbTe3", "space_group": "P2/m", "property": "point defect", "of": {"defect": "Bi on Sb's site"}, "method": {"name": "DD-RSH-CAM supercell at one k-point, with the atoms relaxed from where r²SCAN+rVV10 left them after a search in PBEsol, and corrected for its size, with r²SCAN+rVV10's changes of energy in a larger supercell of 100 atoms", "program": "VASP 6.6.1, with our DFT code for the band gap and the permittivities, and pydefect 0.10.1 for the correction", "known_error": "This sort of defect wasn't checked systematically, but donors' levels deeper than 0.1 eV were 0.4 eV from measured ones on average, and anion vacancies' 0.2 eV; those tests had no larger supercell and no relaxation in the hybrid."}, "notes": ["Those differ slightly, which adds to the error of any difference between the runs, and can by itself fail a check.", "An electron that might trap itself beside it wasn't sought. Only the nearest neighbours are listed, so longer bonds may be left out.", "The remaining notes are on the crystal's structure and ground state.", "The ground state's two gaps alone don't show whether spin–orbit coupling has inverted the bands.", "Without spin–orbit coupling, the gap in r²SCAN+rVV10 of a compound of Pb, Bi or Po can be far wider than the real one, as it is in PbTe and Bi₂Te₃.", "With spin–orbit coupling a gap in r²SCAN+rVV10 is usually too narrow, unless the bands are inverted, so it needn't be nearer the real one than the gap without."], "caution": "Some of these results are doubtful; see the notes after them.", "structure": {"cell": {"a": 7.521, "b": 4.338, "c": 10.715, "beta": 103.49}, "sites": [["Bi", "2m", 0.3964, 0, 0.1946], ["Sb", "2n", 0.1015, 0.5, 0.8087], ["Te", "1a", 0, 0, 0], ["Te", "1e", 0.5, 0.5, 0], ["Te", "2m", 0.207, 0, 0.6467], ["Te", "2n", 0.2762, 0.5, 0.3593]], "relaxed_in": "r²SCAN+rVV10", "starting_structure": "an ordered model of a disordered alloy, made by putting other elements into a structure from the Materials Project or the Crystallography Open Database and relaxing it with the learned potential PET-OMat"}, "values": {"host_band_gap_eV": 0.49, "stable_charges": [0], "transition_levels": []}, "ground_state": {"method": "r²SCAN+rVV10", "program": "our DFT code", "energy_above_hull_meV_per_atom": 0, "magnetic_order": "none"}, "notes_on_the_results": {"notes": ["Charges from +2 to −2 were calculated, in a supercell of 50 atoms whose images lie 11.5 Å apart. There, at one mean-value k-point, away from Γ, VASP relaxed 32 defect structures with PBEsol, and then, with r²SCAN+rVV10, the best at each charge that the defect held. A relaxation stops, often at its first step in the second functional, once it is predicted to gain under 4 meV more in the first or 8 meV in the second, and that gain is counted. One that runs out of steps may have up to 50 meV left. The size correction (after Kumagai and Oba) uses a static permittivity of 23 to 154 by axis, from our DFT code's perturbation theory with r²SCAN. That functional gives this crystal a direct gap of only 0.49 eV, so the permittivity is a rough one, from a coarse k-mesh that avoids the points of high symmetry.", "VASP then relaxed the perfect cell and two of the defect's structures in DD-RSH-CAM, on the same lattice but without dispersion forces. The perfect cell's atoms moved by up to 0.06 Å, which gained 0.08 eV, and the defect's structures were given the same moves beforehand. The valence-band top is the perfect cell's highest level, moved by r²SCAN's step from its k-point to the true top. The gap of 0.49 eV is DD-RSH-CAM's by our DFT code on r²SCAN's structure, plus the 0.01 eV by which relaxing widened it at the cell's k-point. These values leave out spin–orbit coupling, which narrows the ground state's gap by 0.37 eV. DD-RSH-CAM's share of exact exchange falls from 100% at short range to 3% at long range, which is the inverse of the crystal's electronic permittivity, and is half way between at 0.4 Å.", "With r²SCAN+rVV10, VASP also relaxed the states that are stable or nearly so in a larger supercell, of 100 atoms whose images lie 15.1 Å apart, and corrected them likewise. That changed their energies by 0.00 eV at 0. DD-RSH-CAM wasn't run in that cell, and its energies at those charges are given the same changes.", "The defect is neutral at every Fermi level, with no level found in the gap. No positive state was found to be stable in the gap (though the crossing (+2/0) lies only 0.39 eV inside the valence band). No negative state was found to be stable in the gap.", "Counting from the valence-band top, the study from r²SCAN+rVV10's energies, in HSE06's gap of 0.6 eV, has no level in the gap.", "At a charge of 0, it has 6 Te at 3.08 to 3.26 Å, where Sb had 6 Te at 2.95 to 3.20 Å.", "At a charge of +2 it can rearrange, but the best such structure that was found misses being stable by 0.77 eV where it comes nearest: it has 6 Te at 3.07 to 3.22 Å, where Sb had 6 Te at 2.95 to 3.20 Å, and lies 0.4 Å off the site, and 2 Te atoms have moved 0.8 to 0.9 Å off their sites.", "The defect's own relaxation in DD-RSH-CAM gained 0.05 eV at +2 and 0.01 eV at 0."]}, "run_times": {"this_property": ["Our DFT code, r²SCAN DFPT permittivity and Born charges with their ground state (10 atoms, 120 k-points, further k-points of its own for the field's response): 3.1 min on 16 vCPUs (AMD EPYC).", "Our DFT code, RPA@r²SCAN dielectric matrix at one q-point with its ground state (10 atoms, 2 k-points, 1,418 empty bands, 150 eV screening cutoff): 35 s on 16 vCPUs (AMD EPYC).", "Our DFT code, DD-RSH-CAM single point (10 atoms, 50 k-points): 3.5 min on 16 vCPUs (AMD EPYC).", "Our DFT code, DD-RSH-CAM's screened stand-in single point with band energies (10 atoms, 50 k-points, bands at 8 k-points): 4.7 min on 16 vCPUs (AMD EPYC).", "Our DFT code, r²SCAN single point, 2 runs (10 atoms): 9 s (30 k-points) and 19 s (120 k-points) on 4 vCPUs (AMD EPYC).", "Our DFT code, r²SCAN single point with band energies (10 atoms, 72 k-points, bands at 124 k-points): 15 s on 16 vCPUs (AMD EPYC).", "Our DFT code, r²SCAN single point with band energies, 3 runs (10 atoms): from 14 s (70 k-points, bands at 4 k-points) to 20 s (72 k-points, bands at 33 k-points) on 4 vCPUs (AMD EPYC), summing to 49 s.", "Our DFT code, HSE06 single point with band energies (10 atoms, 50 k-points, bands at 7 k-points): 4.8 min on 16 vCPUs (AMD EPYC).", "Our DFT code, r²SCAN DFPT permittivity and Born charges with their ground state (10 atoms, 30 k-points): 2.0 min on 16 vCPUs (AMD EPYC).", "Our DFT code, r²SCAN DFPT Γ-point phonons with their ground state (10 atoms, 30 k-points): 6.3 min on 16 vCPUs (AMD EPYC).", "pydefect, finite-size charge corrections, 32 runs: 2 to 3 s each on 4 vCPUs, summing to 76 s.", "Its runs, timed or not, include those on the perfect crystal, and the semilocal search for the defect's structures."]}}